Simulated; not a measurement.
{"material": "amorphous Ta₆₅Al₃₅ oxide", "nominal_atomic_percent": {"Al": 11.11, "O": 68.25, "Ta": 20.63}, "how_its_cells_were_made": "The learned potential PET-MAD-S 1.6 cooled 6 melts of about 101 atoms (starting temperature 4200 to 4400 K) at 93 to 98 K/ps, with its pressure corrected to DFT's, to 45% of their starting temperature, and then to 300 K in a few ps. VASP, in r²SCAN+rVV10 without spin, then relaxed each glass's atoms and volume at 0 K. Springs kept the hot anions from pairing. So fast a quench leaves more disorder than a real glass has, and the composition may really crystallise or unmix.", "cell": "Number 4 of 6. One cell's values scatter about the glass's.", "atoms_in_the_cell": {"Al": 12, "O": 68, "Ta": 20}, "structure": {"method": "A learned potential's quench, last relaxed in r²SCAN+rVV10 by our DFT code.", "cubic_cell_side_angstrom": 10.708, "positions_angstrom": {"Al": [[2.38, 7.53, 6.98], [2.7, 9.93, 9.64], [2.94, 4.78, 2.43], [7.81, 4.2, 9.6], [6.94, 8.38, 4.26], [3.13, 4.88, 5.16], [3.8, 4.74, 8.13], [4.82, 3.66, 0.04], [4.1, 0.42, 1.21], [9.08, 3.08, 7.3], [3.75, 7.38, 4.04], [7.53, 0.19, 2.85]], "O": [[2.21, 3.87, 7.94], [5.94, 7.71, 9.94], [1.0, 2.5, 9.85], [2.57, 10.39, 0.69], [2.77, 6.41, 8.28], [8.61, 8.64, 4.98], [10.49, 1.99, 7.43], [3.78, 1.29, 2.68], [6.05, 8.57, 7.33], [7.17, 9.19, 2.72], [5.43, 2.29, 4.97], [8.02, 6.08, 9.36], [8.28, 7.23, 1.16], [6.73, 10.16, 5.17], [5.39, 5.72, 8.06], [7.97, 1.78, 6.37], [10.33, 10.05, 6.11], [6.7, 4.41, 5.62], [9.92, 0.03, 9.49], [8.65, 2.51, 10.37], [6.49, 4.28, 0.12], [8.99, 4.92, 0.69], [2.88, 1.01, 8.83], [7.33, 6.63, 3.85], [4.24, 4.24, 6.4], [1.18, 4.65, 2.72], [3.39, 8.97, 6.96], [4.46, 9.96, 9.39], [8.4, 9.91, 7.63], [1.42, 4.55, 5.41], [2.88, 6.77, 5.51], [7.35, 3.51, 7.97], [4.87, 3.03, 8.48], [10.55, 2.55, 4.06], [1.3, 0.56, 3.71], [2.3, 1.68, 6.22], [3.66, 4.8, 9.95], [0.61, 8.53, 3.53], [4.64, 1.78, 0.11], [6.31, 1.38, 2.55], [5.97, 6.71, 1.78], [0.56, 5.41, 10.31], [6.8, 0.92, 9.38], [5.12, 9.71, 1.23], [9.88, 7.9, 9.13], [1.34, 9.76, 8.56], [2.98, 8.37, 2.78], [8.87, 4.83, 3.33], [5.28, 0.81, 7.07], [8.66, 0.71, 1.58], [2.36, 8.18, 10.4], [10.58, 2.47, 1.49], [4.14, 3.73, 1.68], [8.9, 0.47, 3.98], [0.64, 7.92, 6.8], [0.25, 7.57, 0.98], [2.78, 6.09, 1.26], [9.57, 4.05, 8.84], [10.1, 6.36, 4.85], [5.19, 8.22, 4.74], [3.27, 3.26, 4.04], [3.85, 10.57, 4.87], [3.84, 5.64, 3.67], [0.26, 10.27, 1.72], [7.86, 6.66, 6.74], [9.37, 4.18, 5.91], [6.41, 4.13, 2.87], [7.73, 9.51, 0.05]], "Ta": [[7.46, 5.46, 2.05], [10.36, 1.1, 2.74], [6.61, 7.01, 8.3], [10.44, 8.19, 5.06], [10.32, 9.41, 8.07], [2.31, 6.26, 10.24], [4.93, 9.68, 6.22], [4.94, 0.99, 8.99], [8.37, 0.53, 10.37], [6.39, 8.41, 0.94], [8.14, 5.55, 5.29], [8.4, 0.02, 5.94], [1.55, 8.87, 1.66], [1.59, 2.18, 7.95], [10.37, 3.49, 10.56], [5.17, 2.73, 3.14], [2.79, 1.32, 4.46], [9.6, 6.73, 10.63], [5.86, 3.07, 6.69], [0.05, 4.4, 4.19]]}}, "density": {"method": "The volume that VASP's r²SCAN+rVV10 gave after the learned potential's quench.", "known_error": "It was 4% from the measured density (root mean square) in 45 oxide glasses and dense films.", "g_per_cm3": 6.8}, "thermal_conductivity": {"method": "Calculated by the harmonic theory of Allen and Feldman, in r²SCAN+rVV10 without spin, by our plane-wave PAW DFT code. That relaxed the cell's atoms again at its volume, to 0.003 eV/Å, and found its force constants by perturbation theory, at 500 eV and Γ. They were interpolated to 4×4×4 wavevectors, with the long-ranged forces of the Born charges. A mode's diffusivity sums its couplings to the others by the heat flux, and we gave that sum's delta function a Gaussian's standard deviation of 1.2 meV, which is four spacings of the lower half of the modes. The modes have Bose–Einstein statistics, and the structure is frozen at every temperature. Anharmonicity, the long free paths of sound waves, any electrons' heat and a film's interfaces are left out.", "known_error": "It usually reads low, and it failed its check on films. For about 55 bulk oxide glasses at room temperature, it gave a median 0.8 of the measured value, and 0.65 to 1.1 for eight in ten. About a quarter of those were measured as diffusivities, which we multiplied by our own heat capacities. For 19 oxide and nitride films the median was 0.8 too, but that range was 0.5 to 1.6, and it predicted the changes between one laboratory's films no better than assuming none. In–Zn and In–Ga–Zn oxides read 0.45 to 0.75, and no oxide of Hf or Zr could be checked. Other temperatures are nearly unchecked, and the cold values can be much lower still, as Si₃N₄'s was at 100 K.", "at_300_k_w_per_m_k": 0.871, "along_x_y_and_z_at_300_k_w_per_m_k": [0.835, 0.834, 0.943], "by_temperature_w_per_m_k": {"100 K": 0.409, "150 K": 0.582, "200 K": 0.709, "250 K": 0.802, "300 K": 0.871, "400 K": 0.962, "500 K": 1.02, "600 K": 1.05}}, "dielectric_response": {"method": "Perturbation theory in r²SCAN+rVV10 by our DFT code, on a shifted 2×2×2 mesh, with the ions' part from the harmonic modes at Γ. One soft mode can dominate that part in a cell.", "known_error": "These weren't themselves checked against measurements. In 356 oxide cells both constants were a median 2% above those of a method in VASP, whose static constant erred by about 25% against measured oxides. That one was 1.6 to 1.8 times too high for five of nine films with much La or Zr, and only 0.4 to 0.6 of the four highest measured constants, those of Nb₂O₅, SrTa₂O₆, LaLuO₃ and a bismuth borate.", "electronic_dielectric_constant": 4.07, "static_dielectric_constant": 17.1, "mean_born_charges_e": {"Al": 3.25, "O": -2.35, "Ta": 6.03}}, "run_times": ["r²SCAN+rVV10 relaxation, perturbation theory with a field and Allen–Feldman sums in our DFT code (100 atoms): 561 s on 16 vCPUs (AMD EPYC)."]}